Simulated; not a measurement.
{"formula": "SrCoNiP2", "space_group": "I-4m2", "property": "electron–phonon coupling and superconductivity", "method": {"name": "An attempt at harmonic phonons and their coupling to the electrons by linear response in r²SCAN, without spin–orbit coupling, and then at the isotropic Eliashberg equations, with an assumed μ* of 0.13, the conventional value (arXiv:cond-mat/9604124), which we take at the phonons' root mean square energy", "program": "dft", "known_error": "In our tests on 39 superconductors it gave 0.3 to 5.5 times the measured transition temperature, and typically 1.3 times, on 20 its λ was typically 1.5 times the value inferred from experiment, and a few metals that hardly superconduct, or don't, got transitions of up to 12 K."}, "notes": ["Spin fluctuations are left out, and if they are strong here they would lower the transition, or remove it.", "The remaining notes are on the crystal's structure and ground state.", "r²SCAN puts the magnetic metals Cr, Fe and Co too low in energy beside many of their compounds, so one that has been made can seem unstable, most of all where that element is among its competing phases.", "r²SCAN can give a metal moments that are too large, or that the real one lacks, and can choose the wrong order."], "caution": "Some of these results are doubtful; see the notes after them.", "structure": {"cell": {"a": 3.803, "c": 11.517}, "sites": [["Sr", "2a", 0, 0, 0], ["Co", "2c", 0, 0.5, 0.25], ["Ni", "2d", 0, 0.5, 0.75], ["P", "4e", 0, 0, 0.3507]], "relaxed_in": "r²SCAN", "starting_structure": "a calculated one from the Alexandria database"}, "values": {"electron_phonon_coupling_lambda": null, "superconducting_temperature_K": null}, "ground_state": {"method": "r²SCAN", "program": "dft", "energy_above_hull_meV_per_atom": 6, "magnetic_order": "antiferromagnetic", "kind_of_order_is_decided_in_this_method": false}, "notes_on_the_results": {"notes": ["No value is given. The ground state has moments, which a run in PBEsol didn't keep, and this calculation is of the crystal without them.", "The run's numbers follow all the same. They may be far off.", "The DFT code relaxed the crystal again in r²SCAN, where its volume is 0.1% smaller. Linear response gave its harmonic phonons and their coupling to the electrons, on a mesh that stands for a supercell 11 Å wide. The electrons' smearing of 0.4 eV, with which the phonons were calculated, can hide a weak charge-density wave. For the sums over the Fermi surface, the phonons and their coupling were interpolated onto a much denser mesh.", "Coupling: λ = 0.57, with 0.76 states per eV per atom at r²SCAN's Fermi level. The phonons that couple have a logarithmic mean of 17.1 meV and a root mean square of 22.7 meV, so λ⟨ω²⟩ = 292 meV². That product goes inversely as the mass of the atoms that move, so it weighs light atoms most, and compares the strength of scattering only between crystals of like masses. The highest phonon is 44.3 meV.", "Phonons under 15.9 meV give half of λ. By wavevector, the 40% of the zone that couples most strongly gives half. The three lowest of the 15 branches give 36%. By the atoms that move, Sr gives 0.12, Co gives 0.13, Ni gives 0.15 and P gives 0.17.", "Transition: the isotropic Eliashberg equations give 2.2 K with an assumed repulsion of μ* = 0.13 at the phonons' root mean square energy, 3.4 K with 0.10 and 1.3 K with 0.16. McMillan's formula gives 2.6 K, and Allen and Dynes's 2.6 K.", "The anisotropic equations, which let the gap vary over the Fermi surface as it can in a clean crystal, and follow the density of states away from the Fermi level, give 2.4 K. At a quarter of that temperature, the middle 90% of the states at the Fermi level have gaps of 0.27 to 0.43 meV, a spread of 45% of their mean.", "The coupling makes the electrons 1 + λ = 1.57 times as heavy, and with that their heat capacity over the temperature is γ = 14.09 mJ/(mol K²) per formula unit. The bands alone give a plasma energy of E = 4.6 eV and a Fermi speed of v = 0.42 × 10⁶ m/s, in the mean over directions. Without defects, the London penetration depth is then ħc√(1 + λ)/E = 53 nm. Mitrović's fit gives a superconducting gap of Δ = 0.34 meV for the isotropic transition, and so a coherence length of ħv/(πΔ(1 + λ)) = 166 nm.", "With an eighth of the points on the mesh for the Fermi surface, λ comes out 2% lower, and the transition 0.2 K lower. The full mesh's density of states is within 3% of the converged one. The phonons' own mesh wasn't refined. The phonons were calculated directly at none of the wavevectors that would double the primitive cell, so an instability there could be missed.", "The remaining notes are on the crystal's structure and ground state.", "The magnetic order is undecided, since the lowest states are too close to rank with confidence."]}, "run_times": {"this_property": ["r²SCAN single point, 2 runs (5 atoms): 4 s (100 k-points) and 18 s (972 k-points) on 4 vCPUs (Intel Xeon).", "r²SCAN relaxation (5 atoms, 512 k-points, 4 steps): 10 s on 4 vCPUs (Intel Xeon).", "r²SCAN DFPT electron–phonon coupling with its ground state, Boltzmann resistivity and Eliashberg equations (5 atoms, 9×9×9 k-mesh, 3×3×3 q-mesh, 22×22×22 fine k- and q-mesh): 19 min on 60 vCPUs (Intel Xeon).", "Together these used 19 vCPU-hours."]}}